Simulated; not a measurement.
{"formula": "KLiInCl3", "space_group": "P2_1/m", "property": "relaxed structure and formation energy", "method": {"name": "r²SCAN+rVV10", "program": "dft"}, "notes": ["A learned potential took the relaxation's first steps, and DFT finished it. No distortion of lower symmetry was looked for, except any that an order of spins or orbitals brings, so the crystal may be unstable against one.", "The hull is built from a list of measured and predicted phases of these elements, in the same method. Most of those were relaxed by a learned potential and then loosely by DFT, which in a few left the potential's cell as it was.", "A label such as Cl1 counts that element's sites, in the structure's order.", "The formation energy is relative to bcc K, bcc Li, fcc In and Cl₂ molecules.", "Our list of phases has no other structure of this formula, so none was compared.", "The gap of a halide in r²SCAN+rVV10 is typically 25 to 35% too narrow, by our tests."], "values": {"formation_energy_eV_per_atom": -1.763, "energy_above_hull_meV_per_atom": 66, "cohesive_energy_eV_per_atom": 3.28, "band_gap_eV": 3.36, "gap_is_direct": false, "least_direct_gap_eV": 3.54, "density_g_per_cm3": 2.61, "volume_Å3_per_atom": 28.32, "magnetic_order": "none", "dimensions_of_bonding": 3, "is_polar": false, "nearest_neighbours_Å": {"Li–Cl": 2.31, "In–Cl": 2.76, "K–Cl": 3.07}, "neighbours": {"K": "7 Cl at 3.07 to 3.26 Å", "Li": "4 Cl (1 at 2.31, 2 at 2.37 and 1 at 2.42 Å) [LiCl₄, with angles of 97, 104, 116 and 118°]", "In": "5 Cl (1 at 2.76, 2 at 3.08 and 2 at 3.23 Å) [1 more Cl at 3.87 Å]", "Cl1": "3 Li (2 at 2.37 and 1 at 2.42 Å) and 2 K at 3.26 Å", "Cl2": "1 Li at 2.31 Å, 3 K (1 at 3.13 and 2 at 3.15 Å) and 2 In at 3.23 Å", "Cl3": "3 In (1 at 2.76 and 2 at 3.08 Å) and 2 K at 3.07 Å"}, "shortest_distances_of_other_pairs_Å": {"Li–Li": 3.17, "K–Li": 3.7, "Li–In": 3.93}, "lowest_mixture_of_other_formulas": [{"formula": "K3InCl6", "space_group": "P2_1/c", "share_of_atoms": 0.556, "formation_energy_eV_per_atom": -2.017, "structure_is_from": "the Materials Project"}, {"formula": "LiCl", "space_group": "Fm-3m", "share_of_atoms": 0.333, "formation_energy_eV_per_atom": -2.126, "structure_is_from": "the Materials Project"}, {"formula": "In", "share_of_atoms": 0.111}], "energy_above_that_mixture_meV_per_atom": 66}, "structure": {"cell": {"a": 9.14, "b": 4.032, "c": 9.222, "beta": 89.81}, "sites": [["K", "2e", 0.1751, 0.25, 0.131], ["Li", "2e", 0.5812, 0.25, 0.1049], ["In", "2e", 0.2052, 0.25, 0.5967], ["Cl", "2e", 0.5459, 0.25, 0.8453], ["Cl", "2e", 0.8326, 0.25, 0.132], ["Cl", "2e", 0.9054, 0.25, 0.6308]], "relaxed_in": "r²SCAN+rVV10", "before_relaxation": {"source": "a calculated one from the Alexandria database", "space_group": "P2_1/m", "cell": {"a": 9.41, "b": 4.16, "c": 9.563, "beta": 92.14}, "sites": [["K", "2e", 0.1771, 0.25, 0.1394], ["Li", "2e", 0.5848, 0.25, 0.0972], ["In", "2e", 0.1884, 0.25, 0.6151], ["Cl", "2e", 0.5326, 0.25, 0.8477], ["Cl", "2e", 0.8343, 0.25, 0.1198], ["Cl", "2e", 0.8874, 0.25, 0.6248]]}}, "notes_on_the_results": {"notes": ["Through its 4 Cl, Li shares edges with 2 Li, and corners with 2 Li (Li–Cl–Li 116°) and 2 In. Through its 5 Cl, In shares edges with 4 In, and corners with 2 Li. That count leaves out K.", "No moments survive from a start with parallel spins.", "The band gap is indirect, from a point near k = (0, 0.23, 0) to the zone-boundary point k = (0.5, 0.5, 0). The least direct gap lies at a point near k = (0.48, 0.46, −0.39). Here k is in the reciprocal axes of the conventional cell."], "on_the_method": {"known_error": "On compounds with a large volume per atom in our tests, it missed measured formation enthalpies by 0.06 eV per atom and volumes by 1.7% on average. Its competing phases and elements may have used any of our builds. Put on one zero, their energies agreed within 0.13 meV per atom in nine of ten, but about one magnetic run in fifty ended in another state."}}, "run_times": {"relaxation_and_ground_state": ["The learned potential PET-MAD, first guess at the structure, which DFT may not use (12 atoms): 12 s on 4 vCPUs (AMD EPYC).", "r²SCAN+rVV10 single point (12 atoms, 24 k-points, spin-polarised): 33 s on 4 vCPUs (Intel Xeon).", "r²SCAN+rVV10 relaxation, 2 runs (12 atoms): 10 s (108 k-points, 2 steps) and 14 s (24 k-points, 9 steps) on 16 vCPUs (Intel Xeon).", "r²SCAN+rVV10 single point with band energies, 2 runs (12 atoms, 36 k-points): 9 s (bands at 40 k-points) and 13 s (bands at 74 k-points) on 16 vCPUs (Intel Xeon).", "r²SCAN+rVV10 single point with band energies, 2 runs (12 atoms, 36 k-points): 11 s (bands at 10 k-points) and 15 s (bands at 23 k-points) on 4 vCPUs (Intel Xeon).", "Together these used 17 vCPU-minutes."]}}